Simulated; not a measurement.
{"formula": "HfPtAl", "space_group": "P-62m", "property": "electron–phonon coupling and superconductivity", "method": {"name": "Harmonic phonons and their coupling to the electrons by linear response in r²SCAN, without spin–orbit coupling, and then the isotropic Eliashberg equations, with an assumed μ* of 0.13, the conventional value (arXiv:cond-mat/9604124), which we take at the phonons' root mean square energy", "program": "dft", "known_error": "In our tests on 39 superconductors it gave 0.3 to 5.5 times the measured transition temperature, and typically 1.3 times, on 20 its λ was typically 1.5 times the value inferred from experiment, and a few metals that hardly superconduct, or don't, got transitions of up to 12 K."}, "notes": ["The mesh of phonons stands for a supercell 12 Å wide. The electrons' smearing of 0.4 eV, with which the phonons were calculated, can hide a weak charge-density wave. For the sums over the Fermi surface, the phonons and their coupling were interpolated onto a much denser mesh.", "Our own script gets the gap at 0 K, which is Δ and not 2Δ, from the isotropic transition by Mitrović's fit, the coherence length from that gap, and the penetration depth from λ and the plasma energy, as means over directions for a crystal without defects."], "caution": "Some of these results are doubtful; see the notes after them.", "values": {"electron_phonon_coupling_lambda": 0.73, "lambda_by_the_element_that_moves": {"Hf": 0.33, "Pt": 0.32, "Al": 0.08}, "three_lowest_branches_share_of_lambda_percent": 29, "most_strongly_coupled_share_of_the_zone_that_gives_half_of_lambda_percent": 43, "superconducting_temperature_K": 3.8, "superconducting_temperature_at_other_mu_star_K": {"0.10": 5.0, "0.16": 2.7}, "superconducting_temperature_anisotropic_K": 4.3, "superconducting_temperature_by_mcmillans_formula_K": 4.1, "superconducting_temperature_by_allen_and_dynes_formula_K": 4.3, "superconducting_gap_meV": 0.59, "gap_spread_percent": 24, "london_penetration_depth_nm": 73, "coherence_length_nm": 69, "sommerfeld_coefficient_with_phonon_enhancement_mJ_per_K2_per_mol_of_formula_units": 9.0, "states_of_both_spins_at_fermi_level_per_eV_per_atom": 0.74, "plasma_energy_eV": 3.5, "root_mean_square_fermi_speed_1e6_m_per_s": 0.34, "coupling_weighted_logarithmic_mean_phonon_energy_meV": 12, "coupling_weighted_root_mean_square_phonon_energy_meV": 16, "lambda_times_mean_square_phonon_energy_meV2": 180, "phonon_energy_below_which_half_of_lambda_lies_meV": 12, "highest_phonon_energy_meV": 44}, "structure": {"cell": {"a": 6.726, "c": 3.996}, "sites": [["Hf", "3f", 0.416, 0, 0], ["Pt", "1a", 0, 0, 0], ["Pt", "2d", "1/3", "2/3", 0.5], ["Al", "3g", 0.7523, 0, 0.5]], "relaxed_in": "r²SCAN", "starting_structure": "a calculated one from the Materials Project"}, "ground_state": {"method": "r²SCAN", "program": "dft", "energy_above_hull_meV_per_atom": 9, "magnetic_order": "none"}, "notes_on_the_results": {"notes": ["The density of states is averaged over much less than 0.1 eV, and a mean over that range differs from it.", "The anisotropic transition temperature is from equations that let the gap vary over the Fermi surface, and follow the density of states away from the Fermi level. At a quarter of that temperature, the middle 90% of the states at the Fermi level have gaps of 0.59 to 0.75 meV, a spread of 24% of their mean.", "With an eighth of the points on the mesh for the Fermi surface, λ comes out within 1%, and the transition within 0.1 K. The full mesh's density of states is within 3% of the converged one. The phonons' own mesh wasn't refined. At q = (0, 0, 0.5) and q = (0.5, 0, 0.5) in the reciprocal axes of the cell that is given, where a distortion would double the primitive cell, the phonons are merely interpolated, so an instability there could be missed.", "The Fermi level lies on a narrow peak, where the density of states is 29% above its mean over about 0.2 eV either way. The smeared phonons don't feel that peak, and scattering would wash it out, so λ may be too high. Spin–orbit coupling is left out, which may matter with Pt.", "The remaining notes are on the crystal's structure and ground state.", "The crystal lies 9 meV per atom above another structure of this formula, one from the Materials Project in space group P-62c."]}, "run_times": {"this_property": ["r²SCAN single point, 2 runs (9 atoms): 8 s (96 k-points) and 15 s (768 k-points) on 4 vCPUs.", "r²SCAN relaxation (9 atoms, 360 k-points, 6 steps): 36 s on 4 vCPUs (Intel Xeon Platinum 8375C).", "r²SCAN DFPT electron–phonon coupling with its ground state, Boltzmann resistivity and Eliashberg equations (9 atoms, 324 k-points, 12-point q-mesh, 6,144-point fine k- and q-mesh): 17 min on 60 vCPUs (Intel Xeon).", "Together these used 17 vCPU-hours."]}}